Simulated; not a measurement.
{"formula": "Rb2SbB3O8", "space_group": "P2_1/c", "property": "point defect", "of": {"defect": "F on O's site", "site": ["O", "4e", 0.0479, 0.6526, 0.7068]}, "method": {"name": "r²SCAN supercell at one k-point, searched from several starting structures in PBEsol, corrected for its size, and set against HSE06's band edges", "program": "VASP 6.6.1, with our DFT code for the band edges and the permittivity, and pydefect 0.10.1 for the correction"}, "notes": ["The remaining notes are on the crystal's structure and ground state.", "The gap in r²SCAN is typically 20 to 30% too narrow, by our tests."], "caution": "Some of these results are doubtful; see the notes after them.", "structure": {"cell": {"a": 5.97, "b": 11.368, "c": 11.376, "beta": 103.67}, "sites": [["Rb", "4e", 0.2103, 0.0995, 0.416], ["Rb", "4e", 0.2504, 0.0977, 0.0175], ["Sb", "4e", 0.3695, 0.6902, 0.7193], ["B", "4e", 0.0989, 0.1666, 0.7073], ["B", "4e", 0.2423, 0.7405, 0.4468], ["B", "4e", 0.3332, 0.5237, 0.2046], ["O", "4e", 0.0155, 0.736, 0.9015], ["O", "4e", 0.0479, 0.6526, 0.7068], ["O", "4e", 0.1507, 0.0499, 0.6631], ["O", "4e", 0.2907, 0.641, 0.1806], ["O", "4e", 0.3094, 0.2276, 0.7701], ["O", "4e", 0.3078, 0.6614, 0.5416], ["O", "4e", 0.4159, 0.7153, 0.8979], ["O", "4e", 0.4506, 0.5175, 0.7403]], "relaxed_in": "r²SCAN", "starting_structure": "a measured one from the Crystallography Open Database"}, "values": {"host_band_gap_eV": 5.67, "stable_charges": [1, -1], "transition_levels": [{"charges": "+1/-1", "above_valence_band_eV": 3.64, "below_conduction_band_eV": 2.03}], "formation_energy_with_fermi_level_at_valence_band_top_eV": {"+1": -2.28, "0": 1.68, "-1": 5.0}, "formation_energy_with_fermi_level_in_mid_gap_eV": 0.56, "growth_for_these_energies": {"favours_the_defect": "most", "chemical_potentials_from_elements_at_0_K_eV": {"F": -3.51, "O": -2.08}, "in_equilibrium_with": ["solid Rb₂B₄O₇ from the Materials Project", "solid Sb₂O₃ from the Materials Project", "solid RbB₃O₅ from the Materials Project", "solid Rb₂SbF₅ (structure by analogy)"]}, "capture_of_a_carrier": {"charge_before": -1, "captures": "hole", "zero_phonon_line_eV": 3.32, "relaxation_energy_eV": 1.48, "mean_phonon_energy_meV": 68, "huang_rhys_factor": null, "classical_barrier_to_nonradiative_capture_eV": 0.57, "emission_peak_if_radiative_eV": 1.83, "emission_width_at_300_K_eV": 0.8}}, "ground_state": {"method": "r²SCAN", "program": "our DFT code", "energy_above_hull_meV_per_atom": 0, "magnetic_order": "none"}, "notes_on_the_results": {"notes": ["Charges from +1 to −1 were calculated, in a supercell of 112 atoms whose images lie 11.5 Å apart. There, at one mean-value k-point, away from Γ, VASP relaxed twelve defect structures with PBEsol, and then, with r²SCAN, the best at each charge that the defect held. A relaxation stops, often at its first step in the second functional, once it is predicted to gain under 4 meV more in the first or 8 meV in the second, and that gain is counted. One that runs out of steps may have up to 50 meV left. The size correction (after Kumagai and Oba) uses a static permittivity of 6.2 to 7.1 by axis. Of three sites it is on the one that is lowest at a charge of +1, by 0.30 and 0.76 eV in PBEsol. Its other charges were started only there, and on another site its levels may differ. Of the eight sites that O has, only three were calculated.", "Aligned by the mean electrostatic potential, HSE06's valence-band top lies 0.85 eV below r²SCAN's, and its conduction-band bottom 0.36 eV above r²SCAN's, whose gap is 4.46 eV with the supercell's settings. These values leave out spin–orbit coupling, which hardly changes the ground state's gap. Unless it is said below, a deep level stays put while those edges move, so its depth changes by that edge's shift.", "The level (+1/−1) takes more than one electron at once (negative U), and there the charge 0 lies 0.32 eV higher.", "At a charge of +1, it has 1 B at 1.94 Å, 1 Sb at 1.99 Å and 1 Rb at 2.82 Å, where O had 1 B at 1.47 Å, 1 Sb at 1.94 Å and 1 Rb at 2.82 Å. At a charge of −1, it has 1 B at 1.51 Å, where O had 1 B at 1.47 Å and 1 Sb at 1.94 Å (of which 1 Sb is now 2.63 Å away), and lies 0.9 Å off the site, and one O atom has moved 0.8 Å away from the defect's site.", "At a charge of −1 the defect can capture a hole from the valence-band top, which frees 3.32 eV. The atoms then move, by 5.3 amu^½ Å in mass-weighted distance, and give 1.48 eV to phonons, so the emission peaks at 1.83 eV. Of that relaxation, 0.34 eV is the correction for the cell's size, mostly for the ions' polarisation beyond it. The motion and its forces are only those within the cell. By the forces that set off that motion, the phonons' mean energy is 68 meV, and so the Huang–Rhys factor is 22. That makes the band 0.75 eV wide at half its height in the cold, and 0.80 eV at 300 K. The two states' parabolas cross 0.57 eV up, which is the classical barrier to capture without light. Any error in HSE06's gap passes into these energies. This capture is at the level (0/−1), 3.32 eV above the valence-band top and 2.36 eV below the conduction-band bottom. That isn't among the levels above, since the state at a charge of 0 misses being stable by 0.32 eV where it comes nearest. In that state, with one unpaired electron and 52% of the atoms' spin on one Sb and one O, it has 1 B at 1.51 Å, where O had 1 B at 1.47 Å and 1 Sb at 1.94 Å (of which 1 Sb is now 2.45 Å away), and lies 0.6 Å off the site. Stiff modes rule the phonons' mean energy, and far softer ones the atoms' motion, so that Huang–Rhys factor can't be trusted. The hole is taken from its band's edge, though by this method it first traps itself in this crystal, by 1.07 eV, which would lower the zero-phonon line by as much. In our tests in GaN, this method's emission peaks were 0.15 to 0.9 eV too low.", "F₂ and O₂ are taken as no richer than at 1000 K and 1 bar, and all else is at 0 K. With the Fermi level less than 2.28 eV above the valence-band top, or less than 0.68 eV below the conduction-band bottom, its energy is below zero, so it would form until it had pushed the Fermi level back.", "Only the nearest neighbours are listed, so longer bonds may be left out. HSE06 often makes so wide a gap too narrow, by a few tenths of an eV or, in the widest, by over 2 eV, so levels may lie further from one edge or both than is given, and one just inside the true gap may be missed. The edges' error also passes into the formation energies of charged states, and of those with a shallow or localised carrier."], "on_the_method": {"known_error": "Twenty donors' levels were 0.15 eV from measured ones on average, but the seven deeper than 0.1 eV were 0.4 off and the worst 1.4; formation energies were 0.5 eV off for Schottky and Frenkel pairs, nearly all in halides, and a like calculation of neutral oxygen vacancies was 0.8 eV off."}}, "run_times": {"this_property": ["Our DFT code, r²SCAN single point (56 atoms, 16 k-points): 12 s on 16 vCPUs (Intel Xeon).", "Our DFT code, HSE06 single point with band energies (56 atoms, 8 k-points, bands at 1 k-point): 4.4 min on 32 vCPUs (Intel Xeon).", "Our DFT code, r²SCAN single point with band energies (56 atoms, 36 k-points, bands at 4 k-points): 16 s on 16 vCPUs (Intel Xeon).", "Our DFT code, r²SCAN DFPT Γ-point phonons, permittivity and Born charges with their ground state (56 atoms, 16 k-points, further k-points of its own for the field's response): 2.1 min on 16 vCPUs (AMD EPYC).", "pydefect, finite-size charge corrections, 12 runs: 2 to 3 s each on 4 vCPUs, summing to 28 s.", "Its runs, timed or not, include those on the perfect crystal, and any on an element, but not those behind its hull of competing phases."]}}